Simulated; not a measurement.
{"formula": "RhPtZn", "space_group": "Cm", "property": "plasma frequency and Fermi velocity", "method": {"name": "r²SCAN", "program": "The DFT code and BoltzTraP2 26.3.1", "known_error": "In our tests on 28 metals, its plasma frequencies missed the measured ones by 13% in the median and were mostly too high, most of all in the magnets Fe and FeSn, at 1.7 and 2.6 times the measured."}, "notes": ["BoltzTraP2 interpolated the bands from 5096 irreducible k-points. The sums over the Fermi surface are at 300 K, without spin–orbit coupling. The plasma frequency is Drude's, unscreened. All electrons are taken to have one mean free path λ, which isn't calculated. Correlations that make electrons heavier are left out."], "values": {"plasma_frequency_eV": 5.76, "rms_fermi_velocity_1e5_m_per_s": 5.85, "resistivity_times_mean_free_path_1e-16_ohm_m2": 8.99, "lowest_plasma_frequency_eV": 4.6, "highest_plasma_frequency_eV": 7.25, "resistivity_times_mean_free_path_along_best_axis_1e-16_ohm_m2": 5.79, "resistivity_times_mean_free_path_along_worst_axis_1e-16_ohm_m2": 13.0}, "structure": {"cell": {"a": 14.029, "b": 2.749, "c": 4.635, "beta": 108.21}, "sites": [["Rh", "2a", 0, 0, 0], ["Rh", "2a", 0.3329, 0, 0.7005], ["Pt", "2a", 0.5001, 0, 0.5007], ["Pt", "2a", 0.6742, 0, 0.3216], ["Zn", "2a", 0.1637, 0, 0.8194], ["Zn", "2a", 0.8392, 0, 0.1914]], "relaxed_in": "r²SCAN", "starting_structure": "a calculated one from the Alexandria database"}, "ground_state": {"method": "r²SCAN", "program": "dft", "energy_above_hull_meV_per_atom": 78, "magnetic_order": "none"}, "notes_on_the_results": {"notes": ["The plasma frequency is 7.25 eV along b, 5.07 at 15° from the normal to the ab plane and 4.60 at 15° from a, with a root mean square of 5.76. On their own k-mesh, these sums have 0.52 states per eV and atom at the Fermi level.", "The resistivity times λ is 5.79 × 10⁻¹⁶ Ω m² along b, 11.9 at 17° from the normal to the ab plane and 13.0 at 17° from a, with a harmonic mean of 8.99."]}, "run_times": {"this_property": ["r²SCAN single point with band energies (6 atoms, 480 k-points, bands at 262 k-points): 97 s on 4 vCPUs (Intel Xeon).", "r²SCAN single point with band energies, 10 runs (6 atoms, 480 k-points): from 7 s (bands at 320 k-points) to 36 s (bands at 1,274 k-points) on 16 vCPUs, summing to 4.2 min.", "BoltzTraP2, band interpolation and Boltzmann transport, 3 runs (6 atoms, 8 bands): from 7 s (262 irreducible k-points) to 18 s (1,887 irreducible k-points) on 4 vCPUs (AMD EPYC), summing to 33 s.", "BoltzTraP2, band interpolation and Boltzmann transport (6 atoms, 8 bands, 5,096 irreducible k-points): 67 s on 32 vCPUs (Intel Xeon).", "Together these used 1.9 vCPU-hours."]}}